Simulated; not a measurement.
{"formula": "Fe13Ge3", "space_group": "Amm2", "property": "relaxed structure and formation energy", "method": {"name": "r²SCAN", "program": "dft", "known_error": "On magnetic metals in our tests, it missed measured formation enthalpies by 0.08 eV per atom and volumes by 2% on average. Its competing phases and elements may have used any of our builds. Put on one zero, their energies agreed within 0.13 meV per atom in nine of ten, but about one magnetic run in fifty ended in another state."}, "notes": ["A learned potential took the relaxation's first steps, and DFT finished it. No distortion of lower symmetry was looked for, except any that an order of spins or orbitals brings, so the crystal may be unstable against one.", "The hull is built from a list of measured and predicted phases of these elements, in the same method. Most of those were relaxed by a learned potential and then loosely by DFT, which in a few left the potential's cell as it was.", "In our tests the cohesive energies of 22 transition metals missed by 0.4 eV per atom on average, and a compound carries its elements' errors in proportion.", "The states at the Fermi level are averaged over about 0.1 eV.", "A label such as Fe1 counts that element's sites, in the structure's order.", "The formation energy is relative to ferromagnetic bcc Fe and diamond Ge.", "r²SCAN puts the magnetic metals Cr, Fe and Co too low in energy beside many of their compounds, so one that has been made can seem unstable, most of all where that element is among its competing phases. In our tests, the formation energies of CoSb, Co₂P, Zr₂Co, HfCo₂, FeGe, FeSi and Cr₃Si lay about 0.1 to 0.2 eV per atom above measured ones, but those of Pt's alloys with Cr or Fe (CrPt₃, FePt, FePt₃ and Fe₃Pt) lay about as far below.", "r²SCAN can give a metal moments that are too large, or that the real one lacks, and can choose the wrong order."], "structure": {"cell": {"a": 6.085, "b": 7.932, "c": 8.102}, "sites": [["Fe", "2a", 0, 0, 0], ["Fe", "2a", 0, 0, 0.4884], ["Fe", "2b", 0.5, 0, 0.4933], ["Fe", "4c", 0.2437, 0, 0.2539], ["Fe", "4d", 0, 0.251, 0.7494], ["Fe", "4e", 0.5, 0.2499, 0.2504], ["Fe", "8f", 0.2489, 0.2499, 0.4982], ["Ge", "2b", 0.5, 0, 0.0242], ["Ge", "4c", 0.2444, 0, 0.7331]], "relaxed_in": "r²SCAN", "before_relaxation": {"source": "a calculated one from the Alexandria database", "space_group": "Amm2", "cell": {"a": 5.975, "b": 7.937, "c": 8.172}, "sites": [["Fe", "2a", 0, 0, 0], ["Fe", "2a", 0, 0, 0.4869], ["Fe", "2b", 0.5, 0, 0.491], ["Fe", "4c", 0.2424, 0, 0.2532], ["Fe", "4d", 0, 0.2498, 0.7469], ["Fe", "4e", 0.5, 0.2496, 0.2494], ["Fe", "8f", 0.2481, 0.25, 0.4966], ["Ge", "2b", 0.5, 0, 0.0245], ["Ge", "4c", 0.2448, 0, 0.7312]]}}, "values": {"formation_energy_eV_per_atom": -0.008, "energy_above_hull_meV_per_atom": 57, "cohesive_energy_eV_per_atom": 4.53, "band_gap_eV": 0.0, "states_at_fermi_level_per_eV_per_atom": 0.56, "unenhanced_sommerfeld_coefficient_mJ_per_K2_per_mol_of_atoms": 1.32, "density_g_per_cm3": 8.02, "volume_Å3_per_atom": 12.22, "magnetic_order": "ferromagnetic", "kind_of_order_is_decided_in_this_method": true, "net_moment_μB_per_formula_unit": 33.7, "dimensions_of_bonding": 3, "is_polar": true, "nearest_neighbours_Å": {"Fe–Fe": 2.41, "Fe–Ge": 2.43}, "neighbours": {"Fe1, Fe3 and Fe5": "10 Fe at 2.47 to 2.90 Å and 2 Ge at 2.49 to 2.62 Å", "Fe2": "10 Fe at 2.41 to 2.90 Å and 2 Ge at 2.48 Å", "Fe4": "11 Fe at 2.41 to 2.87 Å and 1 Ge at 2.43 Å", "Fe6": "8 Fe at 2.52 to 2.88 Å and 4 Ge (2 at 2.52, 1 at 2.70 and 1 at 2.98 Å)", "Fe7": "9 Fe at 2.50 to 2.87 Å and 3 Ge (1 at 2.51, 1 at 2.75 and 1 at 2.92 Å)", "Ge1": "12 Fe at 2.43 to 3.05 Å and 2 Ge at 2.83 Å", "Ge2": "11 Fe at 2.48 to 2.92 Å and 1 Ge at 2.83 Å"}, "lowest_mixture_of_other_formulas": [{"formula": "Fe3Ge", "space_group": "Pm-3m", "share_of_atoms": 0.583, "formation_energy_eV_per_atom": -0.075, "structure_is_from": "the Materials Project"}, {"formula": "Fe9Ge", "space_group": "C2/m", "share_of_atoms": 0.417, "formation_energy_eV_per_atom": -0.05, "structure_is_by_analogy": true}], "energy_above_that_mixture_meV_per_atom": 57}, "notes_on_the_results": {"notes": ["Another structure of this formula, one from the Materials Project in space group Pm-3m, lies 26 meV per atom below the crystal. That structure has a formation energy of −0.034 eV per atom and 12.0 Å³ per atom, and is listed with 16 atoms in its primitive cell. On its own mesh of k-points, that structure's gap is zero in r²SCAN. The Materials Project or the COD lists a sample in that space group."]}, "run_times": {"relaxation_and_ground_state": ["The learned potential PET-OMat, first guess at the structure, which DFT may not use (16 atoms): 9 s on 4 vCPUs (AMD EPYC).", "r²SCAN single point, 2 runs (16 atoms): 36 s (48 k-points, spin-polarised) and 40 s (240 k-points, light settings) on 4 vCPUs (Intel Xeon).", "r²SCAN single point, 52 runs (spin-polarised): from 10 s (16 atoms, 240 k-points, light settings) to 1.8 min (16 atoms, 500 k-points) on 16 vCPUs, summing to 27 min.", "r²SCAN relaxation, 6 runs (16 atoms, spin-polarised): from 27 s (200 k-points, 6 steps) to 3.1 min (192 k-points, 27 steps) on 16 vCPUs, summing to 9.7 min.", "r²SCAN single point (16 atoms, 240 k-points, spin-polarised, light settings): 40 s on 16 vCPUs (AMD EPYC).", "r²SCAN single point with band energies (16 atoms, 500 k-points, bands at 197 k-points, spin-polarised): 53 s on 16 vCPUs (AMD EPYC).", "Together these used 10 vCPU-hours."]}}